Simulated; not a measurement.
{"formula": "Zn2SiO4", "space_group": "Pnma", "property": "Bader charges", "method": {"name": "r²SCAN, with Bader's analysis of the density", "program": "our DFT code", "known_error": "In our tests on over 100 crystals, our DFT code's and VASP's mean charges of an element differed by 0.01 e in the median, and by about 0.3 e at most, in perchlorates, where our DFT code's match a calculation with all the electrons."}, "notes": ["A Bader charge is not an oxidation state: in a salt it's usually smaller, and in an alloy it also counts how the atoms share the space.", "Our own script averages the atoms' charges, and gives any maximum of the density on a bond between two like atoms of a non-metal or metalloid to those atoms.", "The remaining notes are on the crystal's structure and ground state.", "A crystal with this formula and space group has been made, but this one began from another, predicted structure, and needn't have the same arrangement of atoms.", "The gap in r²SCAN is typically 20 to 30% too narrow, by our tests."], "caution": "The crystal's structure or ground state is in some doubt; see the notes after the results.", "structure": {"cell": {"a": 10.255, "b": 6.011, "c": 4.787}, "sites": [["Zn", "4a", 0, 0, 0], ["Zn", "4c", 0.2199, 0.25, 0.4844], ["Si", "4c", 0.404, 0.25, 0.9265], ["O", "4c", 0.0518, 0.25, 0.7176], ["O", "4c", 0.4071, 0.25, 0.265], ["O", "8d", 0.1646, 0.5328, 0.2803]], "relaxed_in": "r²SCAN", "starting_structure": "a calculated one from the Materials Project"}, "values": {"mean_charges_e": {"Zn": 1.4, "Si": 3.29, "O": -1.52}, "mean_basin_volumes_Å3": {"Zn": 9.0, "Si": 2.9, "O": 13.2}}, "ground_state": {"method": "r²SCAN", "program": "our DFT code", "energy_above_hull_meV_per_atom": 63, "magnetic_order": "none"}, "notes_on_the_results": {"notes": ["The remaining notes are on the crystal's structure and ground state.", "The crystal lies 63 meV per atom above another structure of this formula, a measured one (COD 9007627) in space group R-3."]}, "run_times": {"this_property": ["Our DFT code, r²SCAN single point with Bader charges (28 atoms, 120 k-points): 19 s on 16 vCPUs (Intel Xeon)."]}}